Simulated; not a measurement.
{"formula": "CaV0.75Mn0.25O3", "space_group": "Pnma", "property": "random alloy", "of": {"alloy": "CaV1-xMnxO3", "x": 0.25}, "method": {"name": "r²SCAN+U (U = 1.7 eV on Mn and 1 eV on V) on a special quasirandom cell of 80 atoms, at 0 K and without the entropy of mixing; the gap is HSE06's without spin–orbit coupling, from that cell's highest filled level to its lowest empty one", "program": "The DFT code, and icet 4.0 for the arrangement", "known_error": "In our tests on 44 magnetic insulators of 3d metals, HSE06 missed the measured gap, mostly an edge of absorption, by 0.7 eV on average, and was usually too wide."}, "notes": ["The gap is that of one small arrangement, whose outermost levels may lie on a few atoms, so it can differ in a larger cell.", "In our tests two codes' mixing energies differed by up to 1.3 meV per atom, which here would be 0.03 eV in the interaction parameter.", "HSE06 can hold up the moments of an open d shell, and open a false gap in a compound that is really a metal, or make a real gap far too wide.", "r²SCAN+U can choose the wrong magnetic order for an end member, or give one to a crystal that really has none.", "The cell holds only 4 Mn atoms, so it is a rough stand-in for a random alloy.", "The distances are means over each shared site's 6 nearest atoms.", "The formation energy is relative to fcc Ca, Mn's fitted energy, V's fitted energy and O₂'s fitted energy."], "caution": "Some of these results are doubtful; see the notes after them.", "values": {"band_gap_eV": 1.99, "mixing_energy_meV_per_atom": -7.2, "interaction_parameter_eV_per_shared_site": -0.193, "formation_energy_eV_per_atom": -2.85, "net_spin_moment_μB_per_atom": 0.0, "mean_sizes_of_spin_moments_in_atomic_spheres_μB": {"Mn": 3.01, "V": 0.56}, "density_g_per_cm3": 4.3, "volume_Å3_per_atom": 10.81, "volume_above_vegards_law_percent": 1.6, "mean_nearest_neighbour_distances_Å": {"V–O": 1.92, "Mn–O": 1.97}}, "structure": {"cell": {"a": 5.382, "b": 7.53, "c": 5.337}, "sites": [["Ca", "4c", 0.0399, 0.25, 0.494], [{"V": 0.75, "Mn": 0.25}, "4a", 0, 0, 0], ["O", "4c", 0.4825, 0.25, 0.5714], ["O", "8d", 0.2152, 0.5371, 0.7033]], "relaxed_in": "r²SCAN+U", "starting_structure": "one between the relaxed CaVO3 and CaMnO3, both begun in the structure of CaVO3, which is a calculated one from the Materials Project"}, "ground_state": {"method": "r²SCAN+U", "program": "dft", "energy_above_hull_meV_per_atom": 54}, "notes_on_the_results": {"notes": ["Those differ slightly, which adds to the error of any difference between the runs, and can by itself fail a check.", "Among measured and predicted phases the hull is of Ca5V3O12 (Pnma) and Ca3Mn2V3O12 (Ia-3d), and lies 61 meV per atom below the end members in this structure, from which the mixing energy is taken.", "The cell's spins were started in the antiferromagnetic order that was found for CaMnO3, with its ions' orbitals filled as in the end members. No other start was tried, so a lower state may exist, and a real alloy's spins may be disordered. The mixing energy is taken from each end member's own lowest state, which for CaVO3 is antiferromagnetic.", "A U can give moments to a compound with one d electron that really has none, as it does the metal SrVO₃, and VO₂, whose ions really pair. An end member here has similarly small moments, so the alloy's values may share that doubt.", "The structure is the supercell's average, in CaVO3's symmetry, and the atoms lie up to 0.22 Å from its sites. A learned potential took the relaxation's first steps, and DFT finished it."]}, "run_times": {"this_property": ["r²SCAN+U single point, 5 runs (20 atoms): from 13 s (150 k-points, light settings) to 21 s (36 k-points, spin-polarised) on 4 vCPUs (AMD EPYC), summing to 77 s.", "r²SCAN+U single point, 22 runs (spin-polarised): from 10 s (20 atoms, 192 k-points, light settings) to 60 s (40 atoms, 96 k-points, light settings) on 16 vCPUs, summing to 9.4 min.", "r²SCAN+U search for the lowest filling of the orbitals, 2 runs (20 atoms, 18 k-points, spin-polarised, light settings): 15 s to 5.1 min each on 4 vCPUs (AMD EPYC).", "r²SCAN+U relaxation, 2 runs (20 atoms, spin-polarised): 18 s (96 k-points, 10 steps) and 42 s (200 k-points, 8 steps) on 16 vCPUs (AMD EPYC).", "r²SCAN+U single point with band energies, 3 runs (20 atoms, 200 k-points, spin-polarised): from 16 s (bands at 10 k-points) to 32 s (bands at 181 k-points) on 16 vCPUs (AMD EPYC), summing to 73 s.", "The learned potential PET-OMat, first guess at the structure, which DFT may not use (20 atoms): 10 s on 4 vCPUs (AMD EPYC).", "r²SCAN+U single point, 6 runs (20 atoms): from 15 s (96 k-points, light settings) to 25 s (96 k-points, spin-polarised, light settings) on 4 vCPUs (AMD EPYC), summing to 2.1 min.", "r²SCAN+U single point, 21 runs (spin-polarised): from 7 s (20 atoms, 96 k-points, light settings) to 35 s (40 atoms, 96 k-points) on 16 vCPUs (AMD EPYC), summing to 6.2 min.", "r²SCAN+U relaxation, 4 runs (spin-polarised): from 14 s (20 atoms, 54 k-points, 5 steps) to 7.2 min (80 atoms, 3×3×3 k-mesh, 8 steps) on 16 vCPUs (AMD EPYC), summing to 8.3 min.", "r²SCAN+U single point with band energies, 4 runs (20 atoms, 192 k-points, spin-polarised): from 22 s to 34 s (both of those: bands at 44 k-points) on 16 vCPUs (AMD EPYC), summing to 1.9 min.", "The learned potential PET-OMat, relaxations of the shaken end members, with the choice of their supercell (80 atoms): 51 s on 4 vCPUs (AMD EPYC).", "icet and the learned potential PET-OMat, search for a special quasirandom structure, and its relaxation to start DFT from (80 atoms): 2.6 min on 4 vCPUs (AMD EPYC).", "r²SCAN+U relaxation, unconverged (80 atoms, 3×3×3 k-mesh, spin-polarised, 6 steps): 51 min on 16 vCPUs (AMD EPYC).", "r²SCAN+U relaxation, unconverged, 3 runs (80 atoms, 3×3×3 k-mesh, spin-polarised, 6 steps): 9.5 to 11 min each on 16 vCPUs (AMD EPYC), summing to 31 min.", "r²SCAN+U single point (80 atoms, 48 k-points, spin-polarised): 23 min on 16 vCPUs (AMD EPYC).", "r²SCAN+U single point with band energies, 2 runs (80 atoms, 48 k-points, spin-polarised): 27 min (bands at 14 k-points) and 56 min (bands at 120 k-points) on 16 vCPUs.", "HSE06 single point (80 atoms, 8 k-points, spin-polarised): 3.9 min on 32 vCPUs (AMD EPYC).", "Together these used 60 vCPU-hours.", "Its runs, timed or not, include those on its pure end members."]}}